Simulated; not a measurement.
{"film": "amorphous Al₂SiO₅", "gas": "O₂", "method": "Plane-wave PAW DFT in VASP 6.6.1, at Γ, in fixed periodic cells with one neutral molecule or atom of the gas. The learned potential PET-MAD-S 1.6, with D3, proposed the sites and paths, and chose the optimiser's steps. It knows no spin, so it was shown N₂ in place of O₂. The search can therefore miss places where O₂ takes an electron from the film or reacts with it. Any structure here was then relaxed on r²SCAN+rVV10's own forces, with a cutoff of 400 eV and VASP's standard PAW datasets for most non-metals. Those settings also gave the vibrations, and leave multiple bonds such as N₂'s about 1% too long. Energies are single points at those structures, with more accurate datasets and a cutoff of 600 eV, in r²SCAN+rVV10, rev-vdW-DF2, PBE0-D3(BJ) and r²SCAN. The last lacks long-range dispersion, and any of them may prefer another site or path than the first's. O₂ is held in its triplet. Energies have no zero-point or thermal term, unless they say so.", "cells": "The film is modelled by 6 periodic cells, with no surface, which were chosen from 8 for a low energy, a wide gap and few dangling bonds. First the learned potential PET-MAD-S 1.6 quenched them from the melt at a median of about 70 K/ps, with springs to keep hot anions from pairing. r²SCAN, in an earlier build of our DFT code, then aged each by keeping whichever of over 100 local disturbances lowered it, and r²SCAN+rVV10 relaxed it to zero stress. This case tried 5 of them, with their atoms relaxed again in VASP.", "check_against_measurements": "This case has no verdict of its own. r²SCAN+rVV10's medians, with zero-point energy, were compared with measurements by marks that were set beforehand. Plain, melt-quenched amorphous SiO₂ passes, against silica glass. For He, Ne, H₂, O₂, Ar and N₂ the barriers to diffusion are off by 0.11 eV (14%) on average, and the permeabilities, at 200 to 1,000 °C, by a factor of 5. With Kr too, the permeabilities' activation energies are off by 0.16 eV (19%). Ar's barriers are too high, and O₂'s and N₂'s too low. SiO₂ of ordinary density that was built by bond switching is too open: its permeabilities are about 30 times too high, and their activation energies just miss their mark of 25%. A looser set of four barriers to diffusion, whose real films may differ from these cells, is off by 44%, and misses its mark of 35%. He's in amorphous ZrSiO₄ is within 1%, and water's is too low by under 10% in SiO₂ and by about a quarter in porous SiCOH, but H₂'s in hydrogenated carbon is six times too high. Against membranes that probably have pores or defects, with no mark, the activation energies of He and H₂ in SiC:H are six to eight times too high, and in the most methylated SiCOH, He's is about 20% too high and CO₂'s a third of the measured one. So a deposited film may pass a gas far more easily than these cells do.", "known_errors": "These are of the barrier to permeation in r²SCAN+rVV10, with percentages of the values' mean size. A case's cells scatter by 0.42 eV (37%) on average, as a standard deviation, so a median of five is itself rough. In cells of 22 films, nearly all of light elements, eight k-points or single points in a second code (our DFT code) each moved it by under 0.01 eV (under 1%) on average. Relaxing at the final settings moved it by 0.02 eV (1%), mostly through one cell that fell by a fifth. In the learned potential, eight copies of the cell with one molecule lowered it by 0.04 eV (3%) on average, and by up to 0.12 eV, in the 20 that converged. A harder search from another seed gave the same value, to 0.03 eV, in 24 of 28 cells, a lower one in two, a higher one in one, and no path in one. ", "film_alone": {"atoms_in_a_cell": {"Al": 28, "O": 70, "Si": 14}, "density_g_per_cm3": 2.81, "median_gap_at_Γ_eV": {"r²SCAN+rVV10": 4.51, "rev-vdW-DF2": 3.9, "PBE0-D3(BJ)": 6.47, "r²SCAN": 4.6}}, "definitions": "A cell's path is the lowest that was found on which the gas can go on without end, in any one direction, through the periodic film. A window is a narrow place between two voids, and a top is a maximum of the energy along a path. The barrier to permeation is the highest top's energy minus the free gas's, and is negative where the whole path lies below that. The barrier to diffusion is that top's energy minus the cell's lowest site's, for a gas that has come to equilibrium among the sites. The gas has to stay whole, with no new covalent bond, though it may bind to a metal's ion, and H₂O, NH₃, HF and H₂ to any cation. Nothing here includes pinholes, cracks, grain boundaries, pores wider than a cell or transport after a reaction, any of which can carry far more in a real film. The potential searched the windows, dropping any hop in which the gas reacts, and it alone shows that a path joins up. DFT converged those of its tops that could be the highest, and their rivals, and then relaxed to both sides of the highest. A ring is a loop of the film's bonds at that top. The gas is followed in straight lines from the top to the minima on both sides, and may cross the smallest ring well before or after the top, which counts only if that ring is still whole. A larger ring is also named if one was found around the gas at the top. A top's lowest vibration is taken for the one along the path, and is left out. The gas's vibrations are harmonic, with the film held. One whose force constant is negative or under 0.05 eV/Å² is listed as soft, and is raised to that wherever it's used. The film's strain energy is that of its atoms as they stand, with the gas taken away, minus the relaxed film's. Two of the film's atoms count as bonded up to 0.33 Å beyond their covalent radii's sum, but not a metal to a metal, Si or Ge, nor two cations that only share an edge. A bond is listed as broken or made only if their distance also changes by more than 0.5 Å.", "cells_with_a_value": 5, "median_barrier_to_permeation_eV": {"r²SCAN+rVV10": 2.37, "rev-vdW-DF2": 2.4, "PBE0-D3(BJ)": 2.6, "r²SCAN": 2.69}, "methods_with_dispersion_agree_on_that": {"on_the_sign": true, "spread_eV": 0.23, "as_a_percent_of_r²SCAN+rVV10's": 10}, "median_barrier_to_diffusion_eV": {"r²SCAN+rVV10": 2.09, "rev-vdW-DF2": 2.25, "PBE0-D3(BJ)": 2.15, "r²SCAN": 2.12}, "r²SCAN+rVV10's_medians_with_the_gas's_zero-point_energy_eV": {"permeation": 2.43, "diffusion": 2.13}, "rough_permeability": {"about": "By transition-state theory at each cell's highest top alone: (kT/h) × (q_top/q_gas) × exp(−E/kT) × L²/(3V) ÷ RT. E is the barrier to permeation with no zero-point energy, L the path's repeat and V the cell's volume. q_top is the partition function of the gas's vibrations there, less the lowest, and q_gas the free ideal gas's in a unit volume, both from the bottoms of their wells. Every method takes r²SCAN+rVV10's vibrations. For a dilute gas, the flux through a film is this times the difference in pressure, divided by the thickness. It leaves out other paths and tops, tunnelling, the film's own motion and any change in the film on heating. It's therefore uncertain by a power of ten at best, and by many where the barrier is high, the film is cold or the cells differ.", "median_log10_of_mol_per_m_s_Pa": {"25 °C": {"r²SCAN+rVV10": -56.6, "rev-vdW-DF2": -57.1, "PBE0-D3(BJ)": -60.5, "r²SCAN": -61.9}, "200 °C": {"r²SCAN+rVV10": -41.5, "rev-vdW-DF2": -41.7, "PBE0-D3(BJ)": -43.9, "r²SCAN": -44.8}, "400 °C": {"r²SCAN+rVV10": -33.7, "rev-vdW-DF2": -33.9, "PBE0-D3(BJ)": -35.5, "r²SCAN": -36.1}, "900 °C": {"r²SCAN+rVV10": -25.8, "rev-vdW-DF2": -25.9, "PBE0-D3(BJ)": -26.8, "r²SCAN": -27.2}}, "r²SCAN+rVV10's_in_each_cell": {"25 °C": [-59.4, -56.6, -46.9, -44.3, -58.2], "200 °C": [-43.4, -41.5, -35.4, -33.6, -42.4], "400 °C": [-35.2, -33.7, -29.5, -28.1, -34.4], "900 °C": [-26.8, -25.8, -23.5, -22.5, -26.2]}}, "by_cell": {"cell 1": {"search": "The potential tried 72 windows and relaxed 25 hops among 31 sites, in 28,643 force calls. The path repeats after 10.9 Å. DFT was run at 1 of its 3 tops, and at 0 of rival paths. It found a dip beside the highest, and so searched on beyond that.", "highest_top": {"energy_above_the_free_gas_eV": {"r²SCAN+rVV10": 2.52, "rev-vdW-DF2": 2.57, "PBE0-D3(BJ)": 2.97, "r²SCAN": 2.83}, "r²SCAN+rVV10": {"it_is": "a converged saddle", "zero-point_energy_above_the_free_gas's_eV": 0.06, "gas's_wavenumbers_per_cm": [280, 290, 340, 390, 1370], "gas's_bonds_Å": [1.26], "nearest_contacts_Å": "O···Al 2.01, O···O 2.23, O···O 2.34, O···O 2.37, O···O 2.39, O···O 2.47", "gas's_Bader_charge": -0.29, "gas's_share_of_its_free_spin": 0.88, "from_its_centre_to_the_untouched_film's_nearest_atom_Å": 1.64, "film's_largest_move_Å": "O 0.68", "film's_strain_energy_eV": 1.06, "film's_bonds_changed": "none", "gas's_atoms_from_its_centre_Å": "O -0.46 -0.34 -0.26; O 0.46 0.34 0.26", "film's_atoms_within_4_Å_of_that_centre": "Al -0.60 0.97 1.85; O -0.53 1.11 -1.95; O -1.69 -0.64 1.74; Al 1.39 -2.04 -0.53; O -1.68 1.84 0.52; O 1.67 -1.63 1.12; O 0.50 -1.55 -2.09; O -0.56 -2.65 0.09; Si -1.26 2.26 -1.04; Si 0.30 -0.02 -2.81; Si -1.28 -2.24 1.53; O 0.71 2.16 1.99; O 0.68 -0.05 2.95; O 2.76 -0.87 -1.24; Si 1.17 -1.59 2.62; O -0.22 -2.50 2.73; O -0.46 3.64 -0.88; O 1.52 0.76 -3.37; O -1.78 1.45 3.12"}}, "barrier_to_diffusion_eV": {"r²SCAN+rVV10": 2.07, "rev-vdW-DF2": 2.04, "PBE0-D3(BJ)": 2.28, "r²SCAN": 2.06}, "the_step_across_that_top_in_r²SCAN+rVV10": {"gas's_move_Å": 3.3, "film's_largest_move_Å": 0.6, "smallest_ring_found_that_the_gas_passes_through": "Al₂Si₃O₅", "top_above_the_minima_on_its_two_sides,_at_the_relaxations'_settings_eV": [0.21, 1.96]}}, "cell 2": {"search": "The potential tried 74 windows and relaxed 60 hops among 39 sites, in 48,025 force calls. The path repeats after 11.0 Å. DFT was run at 2 of its 6 tops, and at 1 of rival paths.", "highest_top": {"energy_above_the_free_gas_eV": {"r²SCAN+rVV10": 2.37, "rev-vdW-DF2": 2.4, "PBE0-D3(BJ)": 2.74, "r²SCAN": 2.69}, "r²SCAN+rVV10": {"it_is": "a converged saddle", "zero-point_energy_above_the_free_gas's_eV": 0.05, "gas's_wavenumbers_per_cm": [180, 250, 270, 330, 1450], "gas's_bonds_Å": [1.243], "nearest_contacts_Å": "O···O 2.38, O···O 2.41, O···O 2.43, O···Al 2.46, O···O 2.54, O···Al 2.54", "gas's_Bader_charge": -0.22, "gas's_share_of_its_free_spin": 0.91, "from_its_centre_to_the_untouched_film's_nearest_atom_Å": 1.46, "film's_largest_move_Å": "O 0.90", "film's_strain_energy_eV": 1.16, "film's_bonds_changed": "none", "gas's_atoms_from_its_centre_Å": "O -0.35 -0.48 0.18; O 0.35 0.48 -0.18", "film's_atoms_within_4_Å_of_that_centre": "O -0.87 -0.09 -2.18; O 1.40 -0.83 1.75; Al -1.73 1.15 -1.31; O 1.47 -1.78 -1.03; Al 2.26 -1.12 0.34; O -2.53 0.59 0.26; O -0.54 2.19 1.52; Al -1.03 -1.78 -1.89; O -1.18 -0.33 2.60; Si 0.45 -0.47 2.94; Al -2.12 1.11 1.90; O 2.30 2.30 0.46; Al 0.85 3.15 0.86; O -1.63 2.86 -1.03; O 3.57 0.05 -0.15; O -2.87 -1.83 -1.38; Si 1.69 -2.12 -2.59; O -1.05 -3.44 -1.09; O 1.00 0.87 3.61; Al -3.80 -0.28 -0.76; O -3.28 0.87 -2.05; Si 3.63 1.46 0.75; O 0.15 -2.47 -3.13"}}, "barrier_to_diffusion_eV": {"r²SCAN+rVV10": 2.49, "rev-vdW-DF2": 2.36, "PBE0-D3(BJ)": 2.65, "r²SCAN": 2.5}, "the_step_across_that_top_in_r²SCAN+rVV10": {"gas's_move_Å": 3.7, "film's_largest_move_Å": 0.6, "smallest_ring_found_that_the_gas_passes_through": "Al₄Si₂O₆", "top_above_the_minima_on_its_two_sides,_at_the_relaxations'_settings_eV": [0.54, 2.17]}}, "cell 3": {"search": "The potential tried 71 windows and relaxed 14 hops among 36 sites, in 21,312 force calls. The path repeats after 11.6 Å. DFT was run at 1 of its 4 tops, and at 0 of rival paths.", "highest_top": {"energy_above_the_free_gas_eV": {"r²SCAN+rVV10": 1.78, "rev-vdW-DF2": 2.03, "PBE0-D3(BJ)": 1.98, "r²SCAN": 2.06}, "r²SCAN+rVV10": {"it_is": "a converged saddle", "zero-point_energy_above_the_free_gas's_eV": 0.07, "gas's_wavenumbers_per_cm": [260, 270, 300, 330, 1540], "gas's_bonds_Å": [1.234], "nearest_contacts_Å": "O···O 2.38, O···O 2.47, O···O 2.51, O···Al 2.51, O···O 2.56, O···O 2.57", "gas's_Bader_charge": -0.12, "gas's_share_of_its_free_spin": 0.95, "from_its_centre_to_the_untouched_film's_nearest_atom_Å": 1.58, "film's_largest_move_Å": "O 0.76", "film's_strain_energy_eV": 0.69, "part_of_that_which_stays_once_the_film_is_relaxed_without_the_gas_eV": 0.17, "film's_bonds_changed": {"broken": {"Si–O": 1}, "made": {"Al–O": 1, "Si–O": 1}}, "gas's_atoms_from_its_centre_Å": "O 0.45 -0.07 -0.42; O -0.45 0.07 0.42", "film's_atoms_within_4_Å_of_that_centre": "O -1.55 -0.51 -1.64; O 1.58 1.50 1.18; O -0.37 2.43 -0.56; Al -0.65 -2.10 -1.38; O 0.64 -2.53 -0.31; O 1.11 -0.97 2.18; Si 2.13 0.08 1.63; Al -1.72 1.56 -1.52; Si 0.42 2.59 0.92; O -1.46 -2.06 1.45; O 2.98 -0.34 0.27; O -0.69 2.38 2.04; Al 0.01 -2.28 2.35; O -2.98 1.99 -0.21; O -1.84 -3.37 -0.71; Al 3.67 1.20 -0.72; Si -3.04 -0.59 -2.51; Si 1.49 -3.67 0.43"}}, "barrier_to_diffusion_eV": {"r²SCAN+rVV10": 2.09, "rev-vdW-DF2": 2.25, "PBE0-D3(BJ)": 2.15, "r²SCAN": 2.12}, "the_step_across_that_top_in_r²SCAN+rVV10": {"gas's_move_Å": 5.4, "film's_largest_move_Å": 0.2, "smallest_ring_found_that_the_gas_passes_through": "Al₃Si₃O₆", "top_above_the_minima_on_its_two_sides,_at_the_relaxations'_settings_eV": [0.93, 1.94]}}, "cell 4": {"search": "The potential tried 72 windows and relaxed 27 hops among 26 sites, in 28,541 force calls. The path repeats after 15.9 Å. DFT was run at 2 of its 6 tops, and at 1 of rival paths.", "highest_top": {"energy_above_the_free_gas_eV": {"r²SCAN+rVV10": 1.65, "rev-vdW-DF2": 1.8, "PBE0-D3(BJ)": 1.85, "r²SCAN": 1.93}, "r²SCAN+rVV10": {"it_is": "a converged saddle", "zero-point_energy_above_the_free_gas's_eV": 0.06, "gas's_wavenumbers_per_cm": [180, 250, 300, 320, 1570], "gas's_bonds_Å": [1.229], "nearest_contacts_Å": "O···O 2.41, O···O 2.42, O···O 2.53, O···O 2.56, O···Si 2.77, O···Al 2.77", "gas's_Bader_charge": -0.09, "gas's_share_of_its_free_spin": 0.96, "from_its_centre_to_the_untouched_film's_nearest_atom_Å": 1.77, "film's_largest_move_Å": "O 0.71", "film's_strain_energy_eV": 0.86, "film's_bonds_changed": "none", "gas's_atoms_from_its_centre_Å": "O 0.30 0.08 0.53; O -0.30 -0.08 -0.53", "film's_atoms_within_4_Å_of_that_centre": "O 0.73 -2.28 0.25; O -1.11 2.05 0.59; O 2.05 -0.40 -1.40; O -2.31 -0.93 0.81; Al -2.26 0.88 1.22; Si 2.04 -1.75 -0.61; Si -0.37 2.68 -0.70; O 1.10 2.15 -1.43; Al 1.43 0.68 -2.56; Al -1.90 -2.15 2.04; O -0.36 -2.11 2.80; O -1.85 0.59 2.95; O 3.02 -1.85 0.72; O -0.04 0.83 -3.54; O -1.39 2.82 -1.90; Al -0.34 -3.69 0.11; O 0.86 -0.07 3.71; Al -3.80 -0.86 -0.22; O -3.85 0.96 0.45"}}, "barrier_to_diffusion_eV": {"r²SCAN+rVV10": 1.66, "rev-vdW-DF2": 1.66, "PBE0-D3(BJ)": 1.59, "r²SCAN": 1.65}, "the_step_across_that_top_in_r²SCAN+rVV10": {"gas's_move_Å": 4.3, "film's_largest_move_Å": 0.3, "smallest_ring_found_that_the_gas_passes_through": "Al₄Si₂O₆", "top_above_the_minima_on_its_two_sides,_at_the_relaxations'_settings_eV": [1.42, 1.23]}}, "cell 5": {"search": "The potential tried 72 windows and relaxed 48 hops among 44 sites, in 41,371 force calls. The path repeats after 11.0 Å. DFT was run at 1 of its 3 tops, and at 0 of rival paths.", "highest_top": {"energy_above_the_free_gas_eV": {"r²SCAN+rVV10": 2.46, "rev-vdW-DF2": 2.72, "PBE0-D3(BJ)": 2.6, "r²SCAN": 2.75}, "r²SCAN+rVV10": {"it_is": "a converged saddle", "zero-point_energy_above_the_free_gas's_eV": 0.06, "gas's_wavenumbers_per_cm": [160, 230, 320, 340, 1570], "gas's_bonds_Å": [1.228], "nearest_contacts_Å": "O···O 2.28, O···O 2.39, O···O 2.58, O···Si 2.59, O···O 2.80, O···Si 2.86", "gas's_Bader_charge": -0.08, "gas's_share_of_its_free_spin": 0.96, "from_its_centre_to_the_untouched_film's_nearest_atom_Å": 1.56, "film's_largest_move_Å": "O 0.85", "film's_strain_energy_eV": 1.71, "film's_bonds_changed": {"broken": {"Al–O": 1}}, "gas's_atoms_from_its_centre_Å": "O -0.11 -0.46 0.39; O 0.11 0.46 -0.39", "film's_atoms_within_4_Å_of_that_centre": "O 2.17 -0.37 0.49; O -2.26 -0.24 -0.65; O -1.26 1.68 1.43; Si -1.78 -0.96 -1.98; Si -0.03 2.66 0.98; Al -2.66 1.02 0.46; O 1.63 -0.53 -2.52; O 1.62 2.37 1.14; Si 2.46 -1.89 0.33; O -0.94 -0.04 -3.01; Al 2.90 1.16 0.62; O -1.01 -2.39 -1.86; O 1.33 -2.94 -0.09; O -0.28 3.32 -0.43; O -1.77 -2.92 0.56; Si 0.63 0.27 -3.44; O 3.08 1.26 -1.14; O 1.44 -0.23 3.29; O -2.64 -1.53 2.41; O 1.07 1.93 -3.28; Si -1.47 -3.58 -0.84"}}, "barrier_to_diffusion_eV": {"r²SCAN+rVV10": 2.19, "rev-vdW-DF2": 2.33, "PBE0-D3(BJ)": 2.07, "r²SCAN": 2.17}, "the_step_across_that_top_in_r²SCAN+rVV10": {"gas's_move_Å": 6.4, "film's_largest_move_Å": 0.7, "smallest_ring_found_that_the_gas_passes_through": "Al₃Si₃O₆", "larger_ring_found_around_the_gas_at_the_top": "Al₃Si₄O₇", "top_above_the_minima_on_its_two_sides,_at_the_relaxations'_settings_eV": [2.16, 1.17]}}}, "notes_on_the_results": {"doubts": ["At cell 5's lowest site, the film has settled 0.06 eV below its first form, even with the gas taken out, so that energy counts from the settled film."]}, "run_times": ["r²SCAN+rVV10 relaxation and vibrations of the free gas, in VASP (2 atoms): 442 s on 16 vCPUs (AMD EPYC).", "single points in r²SCAN+rVV10, then rev-vdW-DF2, then r²SCAN, then PBE0-D3(BJ), in VASP, 17 runs (2 to 114 atoms): 340 to 3,235 s each on 16 vCPUs (AMD EPYC, Intel Xeon).", "r²SCAN+rVV10 relaxation of the film alone, in VASP, 12 runs (112 atoms): 148 to 567 s each on 16 vCPUs (AMD EPYC, Intel Xeon).", "the search for sites and paths with the learned potential PET-MAD-S 1.6, 5 runs (114 atoms): 3,905 to 9,445 s each on 16 vCPUs (AMD EPYC).", "r²SCAN+rVV10 relaxation of the gas at a site, in VASP, 11 runs (114 atoms): 384 to 699 s each on 16 vCPUs (AMD EPYC, Intel Xeon).", "r²SCAN+rVV10 search for the saddle at a top, in VASP, 10 runs (114 atoms): 804 to 1,323 s each on 16 vCPUs (AMD EPYC).", "r²SCAN+rVV10 relaxations from both sides of the highest top, in VASP, 5 runs (114 atoms): 2,203 to 3,631 s each on 16 vCPUs (AMD EPYC).", "single points in r²SCAN+rVV10, in VASP, 10 runs (112 atoms): 186 to 298 s each on 16 vCPUs (AMD EPYC, Intel Xeon).", "r²SCAN+rVV10 vibrations of the gas in the held film, in VASP, 10 runs (114 atoms): 758 to 1,979 s each on 16 vCPUs (AMD EPYC)."]}